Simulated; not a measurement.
{"formula": "Li2FeV(PO4)2", "space_group": "P2_1/m", "property": "effective masses", "method": {"name": "r²SCAN+U without spin–orbit coupling or phonons, as the bare bands' conductivity masses, averaged over each edge's carriers at 300 K", "program": "The DFT code and BoltzTraP2 26.3.1"}, "notes": ["A carrier's mass is the harmonic mean over directions.", "The distance to the next band is the least at one k-point, among the states within 0.1 eV of the edge.", "The moments are held in their order, which a real crystal may have lost at 300 K. Another order, even of nearly the same energy, can halve or double a heavy mass.", "Values are capped at 50 mₑ. A heavier mass is only rough, and the interpolation's noise can make it far too light.", "These masses can depend strongly on the U, and with the same U two codes differed by a quarter in one of our tests. Real carriers in such a crystal may hop as small polarons, which are left out.", "Coordinates of k are in the reciprocal axes of the conventional cell.", "The remaining notes are on the crystal's structure and ground state.", "In our tests on oxides, the gap in r²SCAN with a U missed measured ones by 0.5 eV on average, and was about as often too wide as too narrow.", "r²SCAN+U can choose the wrong magnetic order, or give one to a crystal that really has none."], "caution": "Some of these results are doubtful; see the notes after them.", "values": {"electron_mass_mₑ": 17, "electron_masses_by_direction_mₑ": {"along b": 6.5, "at 7° from a": 49, "at 7° from the normal to the ab plane": "over 50"}, "electron_density_of_states_mass_mₑ": 10, "effective_density_of_conduction_states_at_300_K_per_cm3": 8.5e+20, "conduction_bottom_at": "Γ", "distance_to_the_next_conduction_band_of_its_spin_eV": 0.09, "hole_mass_mₑ": 26, "hole_masses_by_direction_mₑ": {"along b": 9.5, "along a": "over 50", "along c": "over 50"}, "hole_density_of_states_mass_mₑ": 15, "effective_density_of_valence_states_at_300_K_per_cm3": 1.5e+21, "valence_top_at": "zone-boundary point k = (0.5, 0.5, −0.5)", "distance_to_the_next_valence_band_of_its_spin_eV": 0.03}, "structure": {"cell": {"a": 4.694, "b": 6.011, "c": 10.332, "beta": 90.22}, "sites": [["Li", "2a", 0, 0, 0], ["Li", "2d", 0.5, 0, 0.5], ["Fe", "2e", 0.0303, 0.25, 0.2779], ["V", "2e", 0.4826, 0.25, 0.7762], ["P", "2e", 0.5909, 0.25, 0.0916], ["P", "2e", 0.9181, 0.25, 0.592], ["O", "2e", 0.2425, 0.25, 0.5943], ["O", "2e", 0.2665, 0.25, 0.0958], ["O", "2e", 0.7117, 0.25, 0.953], ["O", "2e", 0.7919, 0.25, 0.4545], ["O", "4f", 0.2159, 0.5464, 0.3365], ["O", "4f", 0.2726, 0.5461, 0.8387]], "relaxed_in": "r²SCAN+U (U = 2.5 eV on Fe and 1 eV on V)", "starting_structure": "a calculated one from the Materials Project"}, "ground_state": {"method": "r²SCAN+U", "program": "dft", "energy_above_hull_meV_per_atom": 7, "magnetic_order": "antiferromagnetic"}, "notes_on_the_results": {"notes": ["Electrons, whose edge lies at Γ: 6.53 mₑ along b, 48.8 at 7° from a and 210 at 7° from the normal to the ab plane, with a harmonic mean of 16.8. Their density-of-states mass, with all bands and valleys, is 10.5 mₑ. At the edge's own wavevector, the next band of its spin lies 0.22 eV higher. Among the states within 0.1 eV of the edge, that vertical distance falls to about 0.09 eV.", "Holes, whose edge lies at the zone-boundary point k = (0.5, 0.5, −0.5): 9.48 mₑ along b, 84 along a and 16000 along c, with a harmonic mean of 25.5. Their density-of-states mass, with all bands and valleys, is 15.1 mₑ. At the edge's own wavevector, the next band of its spin lies 0.17 eV lower. Among the states within 0.1 eV of the edge, that vertical distance falls to about 0.03 eV."], "on_the_method": {"known_error": "We have no test on magnets or on bands as narrow as its electrons' and holes', whose masses depend strongly on the functional and the U, and whose real carriers often hop as small polarons."}}, "run_times": {"this_property": ["r²SCAN+U single point with band energies, 4 runs (28 atoms, 120 k-points, spin-polarised): from 69 s (bands at 57 k-points) to 5.6 min (bands at 320 k-points) on 16 vCPUs, summing to 12 min.", "BoltzTraP2, band interpolation and Boltzmann transport (28 atoms, 10 bands, 223 irreducible k-points): 5 s on 4 vCPUs (AMD EPYC).", "Together these used 3.3 vCPU-hours."]}}